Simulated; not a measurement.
{"material": "amorphous SiO₂/largely crystalline HfO₂ with an oxide layer of 75% Sc and 25% Bi", "family": "dipole layers between amorphous silica and largely crystalline hafnia", "design": {"dopant": "Bi", "codopant": "Sc", "share": 75}, "added_cations_1e14_per_cm2": {"Bi": 1.81, "Sc": 5.44}, "method": "Learned potentials made this structure. NEP89 quenched the two films, and PET-MAD relaxed them, and then, with every mass set to 25 u, melted the middle of the stack at 5000 K, held it at 3200 K for 4.5 ps, cooled it to 1400 K in 9 ps and then to 100 K, and relaxed it. r²SCAN at 500 eV (PAW, Γ point, dipole correction) then relaxed it for up to 12 steps, towards 0.12 eV/Å. Atoms tagged 0 stayed where the potentials put them, and those tagged 2 moved as one body. The undoped stacks' and crystalline oxides' values were calculated beforehand in the DFT code, with the same PAW files. A threshold shift is the vacuum step of a blank, which is the same stack with a layer of HfO₂, less this stack's.", "check_against_measurements": "This method missed its check: for six elements, differences between mean shifts were 0.32 V off, where 0.25 was allowed and predicting no change gives 0.44. That supports a large change's direction, and not its size. The other quantities are unchecked. No measured shift was compared for Bi. Measured with Sc alone, in other stacks: −0.05 V for a whole film of its oxide, with fixed charge taken out (Adachi et al., ECS Transactions 11(4), 157, 2007).", "limits": "There is no silicon channel, gate metal or fixed charge, and the layer was put at the interface by hand. The potentials have no explicit long-range electrostatics. PET-MAD's energies favour large dipoles more than r²SCAN's do, so it probably exaggerates differences between layers. The slab's free faces can set its gap. The melt's height is fixed by an assumed volume for each oxide, which the added thickness mostly repeats.", "note": "This is one small glass. Its step scatters from glass to glass by 0.6 to 1.2 V, depending on the layer, so only the mean of many is a prediction. A state's shares are as the DFT code divides it among the atoms, and another division would give other shares.", "zero_of_the_shifts": "The blank only adds HfO₂ to HfO₂, which should shift nothing, yet its vacuum step lies 0.26 ± 0.05 V from that of the stack with no layer, for an unknown cause. So the zero of these shifts is unsure by about that much, and those from the blank were mostly more negative than the measured ones.", "threshold_shift_of_all_cells_V": {"mean": -0.292, "standard_error": 0.066, "cells": 126, "mean_from_the_stack_with_no_layer": -0.022}, "r2SCAN": {"vacuum_step_hafnia_less_silica_eV": -0.574, "slab_gap_eV": 3.77, "highest_filled_state_shares": {"Si": 0.0, "O": 0.95, "Hf": 0.04, "Sc": 0.0, "Bi": 0.0}, "lowest_empty_state_shares": {"Si": 0.02, "O": 0.43, "Hf": 0.04, "Sc": 0.18, "Bi": 0.34}, "threshold_shift_V": -1.292, "largest_force_left_eV_per_angstrom": 0.096, "dopants": {"Bi": {"effective_coordination_number": 3.47, "oxygen_bond_angstrom": 2.183, "share_of_its_oxygens_on_Si": 0.29, "share_of_its_oxygens_on_Hf": 0.57}, "Sc": {"effective_coordination_number": 5.03, "oxygen_bond_angstrom": 2.081, "share_of_its_oxygens_on_Si": 0.3, "share_of_its_oxygens_on_Hf": 0.65}}, "Si_O_Si_bridges": 43, "oxygens_on_one_Si": 10, "O_O_bonds": 0}, "structure_from_the_learned_potentials": {"cell_angstrom": [10.5, 10.5, 29.0], "elements": "Si O O O O Si O Si O O O O O O O O Si O O O O Si Si O Si Si Si Si O O O O O O O O O Si O O O Si Si O O O Si O Si Si Si Si O O Si O O O O O O O Si Si O O Si Si O Si O O O O O O O Hf O O O O O O Hf Hf Hf Hf Hf Hf Hf O O Hf Hf Hf Hf Hf Hf Hf Hf Hf Hf O O O O O Hf O O O Hf O O Hf O O O O O O O O O O O O O Hf O O Hf O O O O O Hf O O O O O Sc O O Sc O O Bi Sc Sc O O O O O O Sc O Bi O Sc", "tags": "00000110011001011111111110001000100000011011111001110100100101001111111022111212111212111222212111111221221221112122111222122212221122221112211211111111111111111111", "positions_angstrom": [[9.438, 1.567, 7.326], [3.667, 6.087, 7.486], [10.252, 8.343, 5.706], [7.912, 2.169, 7.479], [0.241, 3.894, 8.608], [9.917, 9.284, 11.825], [5.351, 1.287, 13.599], [0.986, 3.529, 7.234], [6.335, 0.138, 7.241], [3.143, 8.284, 12.325], [4.333, 1.896, 11.292], [3.45, 8.221, 9.009], [4.907, 9.695, 5.349], [0.857, 2.293, 10.935], [9.073, 8.654, 8.205], [9.164, 3.445, 12.261], [4.502, 7.666, 12.993], [6.334, 0.148, 11.212], [0.174, 4.955, 10.852], [1.604, 6.788, 16.285], [0.752, 9.245, 12.759], [6.402, 6.628, 10.682], [3.941, 1.577, 12.821], [8.624, 9.161, 12.762], [9.817, 4.801, 9.493], [6.342, 1.71, 7.596], [2.511, 9.424, 8.419], [1.383, 8.343, 5.909], [5.648, 7.446, 11.854], [2.467, 2.821, 7.357], [5.47, 8.047, 7.289], [5.261, 2.635, 6.78], [6.787, 2.712, 11.462], [9.355, 0.16, 6.546], [1.267, 4.969, 6.56], [10.402, 2.577, 6.47], [9.43, 6.233, 8.946], [3.481, 10.419, 5.761], [10.253, 1.352, 8.72], [1.765, 10.397, 9.555], [5.364, 6.398, 9.443], [2.72, 5.62, 6.239], [1.971, 3.454, 14.223], [8.486, 3.921, 9.792], [5.877, 1.842, 9.143], [2.876, 0.368, 12.856], [0.25, 3.603, 11.733], [7.583, 8.795, 5.961], [6.082, 9.27, 6.426], [5.852, 1.595, 10.727], [2.308, 9.386, 13.172], [9.02, 7.69, 9.483], [2.229, 6.995, 5.476], [9.985, 0.18, 11.013], [9.071, 9.065, 6.617], [2.196, 9.582, 5.191], [1.205, 4.043, 12.933], [1.453, 8.596, 7.515], [3.56, 4.339, 5.573], [7.532, 7.621, 10.097], [3.37, 10.364, 7.401], [10.01, 8.126, 10.684], [4.518, 7.212, 8.298], [3.714, 2.834, 6.26], [5.381, 1.737, 16.251], [7.078, 0.164, 14.843], [6.271, 1.631, 14.943], [7.854, 3.87, 11.283], [3.305, 2.766, 13.685], [0.541, 0.923, 10.044], [4.133, 6.401, 13.877], [3.457, 1.497, 5.33], [0.254, 9.752, 21.783], [3.759, 1.978, 21.991], [9.611, 5.615, 15.298], [0.348, 1.132, 18.314], [3.647, 0.831, 18.084], [7.257, 0.506, 23.372], [5.531, 5.869, 19.767], [7.253, 9.752, 21.785], [3.771, 3.351, 18.212], [2.048, 8.569, 20.133], [3.514, 8.698, 18.021], [5.505, 6.912, 23.802], [7.251, 4.761, 19.642], [3.757, 0.504, 23.37], [8.948, 1.973, 18.257], [7.198, 9.969, 19.701], [1.906, 7.347, 18.386], [2.006, 8.343, 22.267], [9.006, 3.096, 22.287], [9.004, 4.47, 23.756], [2.007, 1.656, 23.807], [0.559, 4.805, 16.446], [5.506, 8.342, 22.267], [0.239, 10.035, 19.698], [2.108, 2.074, 18.672], [5.41, 2.062, 18.329], [4.05, 5.867, 15.814], [3.791, 4.77, 19.649], [3.721, 9.941, 19.675], [7.255, 5.762, 23.382], [3.755, 5.763, 23.381], [8.942, 0.603, 19.821], [9.005, 6.911, 23.802], [5.504, 9.717, 23.734], [7.185, 8.705, 18.098], [2.003, 4.47, 23.756], [5.507, 3.094, 22.288], [1.982, 5.889, 19.82], [5.059, 7.609, 16.261], [9.288, 3.503, 16.663], [0.255, 5.762, 23.38], [8.959, 5.869, 19.945], [3.754, 4.502, 21.802], [0.256, 0.506, 23.37], [9.013, 8.218, 16.308], [7.122, 3.384, 18.053], [0.3, 8.642, 18.258], [0.255, 4.504, 21.801], [5.505, 4.471, 23.756], [7.256, 4.504, 21.801], [2.043, 0.598, 20.076], [0.256, 1.981, 21.992], [9.008, 9.715, 23.735], [2.004, 6.912, 23.801], [5.443, 8.595, 20.065], [3.756, 7.226, 21.985], [0.255, 7.225, 21.984], [9.006, 8.341, 22.267], [7.379, 2.809, 14.807], [9.101, 3.32, 19.906], [2.008, 3.095, 22.287], [9.007, 1.654, 23.809], [7.255, 7.225, 21.984], [7.258, 1.98, 21.993], [2.381, 4.575, 15.327], [7.243, 0.792, 18.002], [0.216, 4.77, 19.721], [5.509, 1.655, 23.809], [2.007, 9.717, 23.736], [2.045, 3.358, 20.233], [8.948, 8.62, 20.129], [3.751, 9.751, 21.782], [5.533, 7.334, 18.343], [0.07, 6.035, 18.05], [0.916, 3.677, 18.061], [6.742, 9.823, 12.919], [5.181, 8.899, 13.827], [5.471, 0.631, 19.811], [10.468, 7.562, 15.004], [9.342, 2.28, 15.092], [7.473, 4.627, 16.384], [5.606, 4.79, 15.884], [5.527, 3.344, 20.111], [2.384, 9.113, 14.779], [3.687, 6.07, 17.928], [9.22, 0.867, 16.362], [7.358, 6.028, 17.89], [8.975, 7.398, 18.457], [0.827, 2.684, 15.062], [4.159, 9.506, 15.964], [7.086, 5.318, 11.401], [7.944, 9.872, 16.507]]}, "structure_after_r2SCAN": {"cell_angstrom": [10.5, 10.5, 29.0], "elements": "Si O O O O Si O Si O O O O O O O O Si O O O O Si Si O Si Si Si Si O O O O O O O O O Si O O O Si Si O O O Si O Si Si Si Si O O Si O O O O O O O Si Si O O Si Si O Si O O O O O O O Hf O O O O O O Hf Hf Hf Hf Hf Hf Hf O O Hf Hf Hf Hf Hf Hf Hf Hf Hf Hf O O O O O Hf O O O Hf O O Hf O O O O O O O O O O O O O Hf O O Hf O O O O O Hf O O O O O Sc O O Sc O O Bi Sc Sc O O O O O O Sc O Bi O Sc", "tags": "00000110011001011111111110001000100000011011111001110100100101001111111022111212111212111222212111111221221221112122111222122212221122221112211211111111111111111111", "positions_angstrom": [[9.438, 1.567, 7.326], [3.667, 6.087, 7.486], [10.252, 8.343, 5.706], [7.912, 2.169, 7.479], [0.241, 3.894, 8.608], [9.916, 9.235, 11.839], [5.359, 0.987, 13.606], [0.986, 3.529, 7.234], [6.335, 0.138, 7.241], [3.061, 7.932, 12.409], [4.364, 1.723, 11.307], [3.45, 8.221, 9.009], [4.907, 9.695, 5.349], [0.862, 2.275, 10.918], [9.073, 8.654, 8.205], [9.152, 3.4, 12.222], [4.465, 7.382, 13.047], [6.344, -0.001, 11.182], [0.172, 4.932, 10.876], [1.636, 6.373, 16.309], [0.728, 9.103, 12.791], [6.391, 6.55, 10.671], [3.959, 1.29, 12.803], [8.596, 9.119, 12.733], [9.824, 4.8, 9.504], [6.342, 1.71, 7.596], [2.511, 9.424, 8.419], [1.383, 8.343, 5.909], [5.628, 7.312, 11.879], [2.467, 2.821, 7.357], [5.47, 8.047, 7.289], [5.261, 2.635, 6.78], [6.823, 2.587, 11.43], [9.355, 0.16, 6.546], [1.267, 4.969, 6.56], [10.402, 2.577, 6.47], [9.43, 6.233, 8.946], [3.481, 10.419, 5.761], [10.253, 1.352, 8.72], [1.768, 10.394, 9.543], [5.357, 6.377, 9.425], [2.72, 5.62, 6.239], [1.924, 3.142, 14.188], [8.5, 3.895, 9.764], [5.882, 1.788, 9.146], [2.961, 0.032, 12.786], [0.243, 3.562, 11.742], [7.583, 8.795, 5.961], [6.082, 9.27, 6.426], [5.879, 1.46, 10.722], [2.291, 9.117, 13.209], [9.003, 7.681, 9.483], [2.229, 6.995, 5.476], [10.031, 0.148, 11.054], [9.071, 9.065, 6.617], [2.196, 9.582, 5.191], [1.214, 3.924, 12.96], [1.453, 8.596, 7.515], [3.56, 4.339, 5.573], [7.524, 7.567, 10.124], [3.37, 10.364, 7.401], [10.005, 8.111, 10.666], [4.518, 7.212, 8.298], [3.714, 2.834, 6.26], [5.35, 1.326, 16.292], [7.042, -0.218, 14.873], [6.248, 1.242, 14.993], [7.848, 3.782, 11.243], [3.248, 2.445, 13.645], [0.54, 0.904, 10.046], [4.167, 6.062, 13.886], [3.457, 1.497, 5.33], [0.256, 9.204, 21.823], [3.76, 1.431, 22.031], [9.664, 5.183, 15.304], [0.341, 0.626, 18.369], [3.665, 0.333, 18.126], [7.259, -0.042, 23.411], [5.539, 5.34, 19.801], [7.255, 9.204, 21.824], [3.772, 2.854, 18.279], [2.059, 8.04, 20.18], [3.434, 8.251, 18.034], [5.507, 6.365, 23.842], [7.265, 4.238, 19.694], [3.758, -0.043, 23.41], [8.944, 1.456, 18.295], [7.193, 9.443, 19.736], [1.909, 6.857, 18.44], [2.007, 7.796, 22.307], [9.008, 2.549, 22.327], [9.006, 3.923, 23.796], [2.009, 1.108, 23.847], [0.542, 4.352, 16.496], [5.508, 7.795, 22.307], [0.235, 9.526, 19.748], [2.104, 1.565, 18.717], [5.414, 1.561, 18.403], [4.019, 5.491, 15.829], [3.787, 4.272, 19.694], [3.721, 9.424, 19.723], [7.256, 5.215, 23.421], [3.757, 5.215, 23.421], [8.925, 0.084, 19.848], [9.006, 6.364, 23.842], [5.506, 9.169, 23.774], [7.209, 8.202, 18.112], [2.005, 3.923, 23.796], [5.508, 2.547, 22.328], [1.985, 5.37, 19.862], [5.034, 7.206, 16.309], [9.296, 3.045, 16.698], [0.257, 5.214, 23.42], [8.97, 5.348, 19.982], [3.755, 3.955, 21.842], [0.258, -0.042, 23.41], [9.043, 7.764, 16.304], [7.118, 2.884, 18.084], [0.292, 8.146, 18.31], [0.256, 3.956, 21.84], [5.507, 3.923, 23.795], [7.258, 3.957, 21.841], [2.048, 0.082, 20.112], [0.258, 1.433, 22.031], [9.01, 9.168, 23.775], [2.006, 6.364, 23.84], [5.436, 8.058, 20.073], [3.757, 6.679, 22.025], [0.256, 6.678, 22.023], [9.008, 7.794, 22.307], [7.369, 2.412, 14.874], [9.104, 2.798, 19.939], [2.009, 2.547, 22.327], [9.008, 1.107, 23.849], [7.257, 6.678, 22.024], [7.259, 1.433, 22.032], [2.366, 4.143, 15.387], [7.224, 0.284, 18.031], [0.226, 4.248, 19.762], [5.51, 1.108, 23.849], [2.008, 9.17, 23.775], [2.025, 2.834, 20.271], [8.938, 8.096, 20.166], [3.752, 9.203, 21.822], [5.578, 6.802, 18.367], [0.087, 5.547, 18.089], [0.921, 3.168, 18.077], [6.654, 9.568, 12.884], [5.113, 8.618, 13.891], [5.472, 0.108, 19.867], [10.519, 7.124, 15.019], [9.32, 1.821, 15.142], [7.425, 4.126, 16.432], [5.567, 4.408, 15.926], [5.548, 2.814, 20.154], [2.344, 8.865, 14.818], [3.694, 5.6, 17.968], [9.214, 0.394, 16.403], [7.366, 5.53, 17.935], [8.98, 6.896, 18.488], [0.758, 2.293, 14.901], [4.118, 9.131, 16.054], [7.05, 5.217, 11.36], [7.928, 9.396, 16.511]]}, "run_times": ["melt and quench of 2 cells with the learned potential PET-MAD, 64 runs (164 atoms): 3,296 to 5,388 s each on 4 vCPUs (AMD EPYC).", "r²SCAN relaxation, 126 runs (164 atoms): 92 to 1,962 s each on 16 vCPUs (AMD EPYC, Intel Xeon).", "HSE06 single point, 4 runs (164 atoms): 405 to 858 s each on 16 vCPUs (AMD EPYC, Intel Xeon)."]}